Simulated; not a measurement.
{"formula": "TiPtSi", "space_group": "Pnma", "property": "electric field gradients and quadrupole couplings", "method": {"name": "r²SCAN", "program": "dft", "known_error": "In our tests on 74 crystals, 83 quadrupole couplings of various elements lay typically 10% from the measured ones, and within 25% four times in five, though small ones can be far off."}, "notes": ["The gradients are for atoms at rest. Vzz is the tensor's principal value of largest size. A coupling is the size of eQVzz/h, for the isotope's tabulated quadrupole moment Q (Stone, IAEA, INDC(NDS)-0833, 2021).", "Spin–orbit coupling is left out, which can move the gradients at and beside Pt. In our tests it moved some heavy elements' by next to nothing, and Bi's in Bi₂Se₃ by over half."], "caution": "Some of these results are doubtful; see the notes after them.", "values": {"sites": {"Ti": {"Vzz_1e21_V_per_m2": -1.78, "asymmetry": 0.13, "Vzz_axis": "at 45° to its shortest bond (to Si)", "isotope": "49Ti", "quadrupole_coupling_size_MHz": 10.6, "highest_NQR_line_MHz": 2.27}, "Pt": {"Vzz_1e21_V_per_m2": null}, "Si": {"Vzz_1e21_V_per_m2": -0.68, "asymmetry": 0.91}}}, "structure": {"cell": {"a": 6.353, "b": 3.792, "c": 7.346}, "sites": [["Ti", "4c", 0.0268, 0.25, 0.174], ["Pt", "4c", 0.1478, 0.25, 0.5656], ["Si", "4c", 0.2579, 0.25, 0.8763]], "relaxed_in": "r²SCAN", "starting_structure": "a calculated one from the Materials Project"}, "ground_state": {"method": "r²SCAN", "program": "dft", "energy_above_hull_meV_per_atom": 0, "magnetic_order": "none"}, "notes_on_the_results": {"notes": ["In 10²¹ V/m², Vzz comes out as −7.24 (asymmetry 0.19) at Pt. That isn't given as a value, since it's what is left of large parts that cancel, on which our codes have disagreed.", "At Si, a coarser mesh of k-points may change the gradient by up to a quarter, or by 0.04 × 10²¹ V/m² where it is small.", "Where the asymmetry is near 1, Vzz's sign and axis say little.", "The remaining notes are on the crystal's structure and ground state.", "The ground state's bands, in r²SCAN, touch or overlap only slightly, and that functional can close a real gap."]}, "run_times": {"this_property": ["r²SCAN single point with electric field gradients (12 atoms, 1,008 k-points): 11 s on 16 vCPUs (AMD EPYC).", "r²SCAN single point with electric field gradients (12 atoms, 500 k-points): 14 s on 4 vCPUs (AMD EPYC).", "Together these used 3.9 vCPU-minutes."]}}